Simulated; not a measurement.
{"formula": "ScSe", "space_group": "Fm-3m", "property": "orbital make-up of the electronic states", "method": {"name": "r²SCAN, with Löwdin's projections of the states", "program": "our DFT code", "known_error": "In our tests on 61 crystals, our DFT code and VASP agreed within 0.05 eV on a centre and 1 point on a share nine times in ten, but another choice of orbitals often changes a share by 10 to 60% of itself, and typically moves a centre by 0.1 eV, or by 0.3 for an early metal's d and 0.7 for a metal's p."}, "notes": ["Our DFT code projects the states on free atoms' orbitals, made orthogonal by Löwdin's method, and our own script averages over energy, so counts and shares are approximate.", "A shell's centre is the mean energy of the middle 80% of its filled states, over all its element's atoms, and its marks are the means around their 10% and 90% points. Its count includes its share of the bonds, so a formally empty shell has one too.", "Energies are from the Fermi level, and states are counted down to −17 eV. A shell may have gaps between its marks, so its centre is a mean and needn't be a level. Weight in a distant band can pull a mark far out, and the centre too.", "Densities of states are of both spins, and are converged to about 5%, except beside narrow peaks and in dips. Those at the Fermi level are averaged over about 0.1 eV, so beside a steep edge they take in its tail.", "The rest of the states lies in shells that aren't named, such as most elements' outer s, or in no orbital, as between the atoms. Most metals' empty p shells aren't projected on, so their neighbours' counts and shares take in part of that weight.", "The d shell of Sc is wide enough to take in part of the neighbours' states, so its weight in the filled states and at the Fermi level can be too high.", "These states are calculated without spin–orbit coupling, which would split Se 4p.", "The remaining notes are on the crystal's structure and ground state.", "A real form can lie above another if it is made at high pressure or temperature. DFT can also misrank two forms, as r²SCAN puts rutile above anatase, and hcp Co above bcc."], "caution": "The crystal's structure or ground state is in some doubt; see the notes after the results.", "values": {"filled_shells": {"Sc 3d": {"electrons_per_atom": 2.0, "centre_eV": -3.28, "lower_mark_eV": null, "upper_mark_eV": -0.2}, "Se 4p": {"electrons_per_atom": 4.8, "centre_eV": -5.35, "lower_mark_eV": -6.8, "upper_mark_eV": -4.2}}, "states_at_the_fermi_level_per_eV_per_atom": 0.6, "mean_states_per_eV_per_atom_in_ranges_from_the_fermi_level": {"−1.5 to 0 eV": 0.31, "−0.3 to 0 eV": 0.55, "0 to 0.3 eV": 0.69, "0 to 1.5 eV": 1.35}, "shares_at_the_fermi_level_percent": {"Sc 3d": 87, "Se 4p": 6, "the rest": 7}, "states_at_the_fermi_level_per_eV_per_atom_of_its_element": {"Sc 3d": 1.05, "Se 4p": 0.067}}, "structure": {"cell": {"a": 5.46}, "sites": [["Sc", "4a", 0, 0, 0], ["Se", "4b", 0.5, 0.5, 0.5]], "relaxed_in": "r²SCAN", "starting_structure": "a measured one from the Crystallography Open Database"}, "ground_state": {"method": "r²SCAN", "program": "our DFT code", "energy_above_hull_meV_per_atom": 33, "magnetic_order": "none"}, "notes_on_the_results": {"notes": ["Part of Sc 3d lies far down, among the s bands, which pull its lower mark down to −9.2 eV, so that isn't given as a value.", "Within 1.5 eV of the Fermi level the density of states, per eV and atom and averaged over about 0.1 eV, is highest (2.64) at the upper end of that range. Within 1.5 eV of the Fermi level it is lowest (0.11) at the lower end of that range.", "The remaining notes are on the crystal's structure and ground state.", "The crystal lies 33 meV per atom above another structure of this formula, one built by analogy with a form of ScTe, in space group P6_3/mmc."]}, "run_times": {"this_property": ["Our DFT code, r²SCAN single point with density of states (2 atoms, 11×11×11 k-mesh, 21×21×21 k-mesh for the density of states): 4 s on 4 vCPUs (AMD EPYC)."]}}